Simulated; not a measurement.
{"formula": "YScSe2", "space_group": "R3m", "property": "relaxed structure and formation energy", "method": {"name": "r²SCAN", "program": "dft", "known_error": "On compounds other than oxides and halides in our tests, it missed measured formation enthalpies by 0.06 eV per atom and volumes by 1.6% on average. Its competing phases and elements may have used any of our builds. Put on one zero, their energies agreed within 0.13 meV per atom in nine of ten, but about one magnetic run in fifty ended in another state."}, "notes": ["A learned potential took the relaxation's first steps, and DFT finished it. No distortion of lower symmetry was looked for, except any that an order of spins or orbitals brings, so the crystal may be unstable against one.", "The hull is built from a list of measured and predicted phases of these elements, in the same method. Most of those were relaxed by a learned potential and then loosely by DFT, which in a few left the potential's cell as it was.", "In our tests the cohesive energies of 22 transition metals missed by 0.4 eV per atom on average, and a compound carries its elements' errors in proportion.", "The states at the Fermi level are averaged over about 0.1 eV.", "A label such as Se1 counts that element's sites, in the structure's order.", "The formation energy is relative to hcp Y (ferromagnetic in r²SCAN, unlike the real metal; the moments lower that metal by about 40 meV per Y atom), hcp Sc (ferromagnetic in r²SCAN, unlike the real metal; the moments lower that metal by about 40 meV per Sc atom) and trigonal Se."], "values": {"formation_energy_eV_per_atom": -1.864, "energy_above_hull_meV_per_atom": 59, "cohesive_energy_eV_per_atom": 5.17, "band_gap_eV": 0.0, "states_at_fermi_level_per_eV_per_atom": 0.24, "unenhanced_sommerfeld_coefficient_mJ_per_K2_per_mol_of_atoms": 0.56, "density_g_per_cm3": 5.41, "volume_Å3_per_atom": 22.41, "magnetic_order": "none", "dimensions_of_bonding": 3, "is_polar": true, "nearest_neighbours_Å": {"Sc–Se": 2.72, "Y–Se": 2.8}, "neighbours": {"Y": "6 Se (3 at 2.80 and 3 at 2.92 Å) and 1 Sc at 3.67 Å [YSe₆ octahedron, angles 83 to 95°]", "Sc": "6 Se (3 at 2.72 and 3 at 2.87 Å) and 1 Y at 3.67 Å [ScSe₆ trigonal prism]", "Se1": "3 Sc at 2.87 Å and 3 Y at 2.92 Å", "Se2": "3 Sc at 2.72 Å and 3 Y at 2.80 Å"}, "shortest_distances_of_other_pairs_Å": {"Y–Y": 3.87, "Sc–Sc": 3.87}, "lowest_mixture_of_other_formulas": [{"formula": "ScSe", "space_group": "P6_3/mmc", "share_of_atoms": 0.5, "formation_energy_eV_per_atom": -1.836, "structure_is_by_analogy": true}, {"formula": "YSe", "space_group": "P6_3/mmc", "share_of_atoms": 0.5, "formation_energy_eV_per_atom": -2.01, "structure_is_from": "OQMD"}], "energy_above_that_mixture_meV_per_atom": 59}, "structure": {"cell": {"a": 3.87, "c": 20.731}, "sites": [["Y", "3a", 0, 0, 0], ["Sc", "3a", 0, 0, 0.1772], ["Se", "3a", 0, 0, 0.4236], ["Se", "3a", 0, 0, 0.585]], "relaxed_in": "r²SCAN", "before_relaxation": {"source": "a calculated one from the Alexandria database", "space_group": "R3m", "cell": {"a": 3.873, "c": 20.864}, "sites": [["Y", "3a", 0, 0, 0], ["Sc", "3a", 0, 0, 0.1766], ["Se", "3a", 0, 0, 0.4239], ["Se", "3a", 0, 0, 0.5843]]}}, "notes_on_the_results": {"notes": ["Through its 6 Se, Y shares a face with 1 Sc, edges with 6 Y and 3 Sc, and corners with 9 Sc. Through its 6 Se, Sc shares a face with 1 Y, edges with 3 Y and 6 Sc, and corners with 9 Y.", "Another structure of this formula, one from Alexandria in space group R3m too but with its atoms arranged differently, lies 46 meV per atom below the crystal. That structure has a formation energy of −1.910 eV per atom and 22.3 Å³ per atom, and is listed with 4 atoms in its primitive cell. On its own mesh of k-points, that structure's gap is zero in r²SCAN.", "The ScSe in the mixture lies 33 meV per atom below a measured form, which is in space group Fm-3m (COD 1537916).", "The YSe in the mixture lies 3 meV per atom below a measured form, which is in space group Fm-3m (COD 1538958).", "No lower state came from starting with parallel or opposed spins.", "It has no gap, as the valence and conduction bands overlap, by at least 0.37 eV."]}, "run_times": {"relaxation_and_ground_state": ["The learned potential PET-MAD, first guess at the structure, which DFT may not use (4 atoms): 12 s on 4 vCPUs (AMD EPYC).", "r²SCAN single point, 8 runs: from 6 s (4 atoms, 392 k-points, light settings) to 29 s (8 atoms, 196 k-points, spin-polarised, light settings) on 4 vCPUs (AMD EPYC), summing to 2.1 min.", "r²SCAN relaxation (4 atoms, 500 k-points, 5 steps): 14 s on 4 vCPUs (AMD EPYC).", "r²SCAN relaxation (4 atoms, 2,916 k-points, 4 steps): 18 s on 16 vCPUs (AMD EPYC).", "r²SCAN single point with band energies, 3 runs (4 atoms, 500 k-points): from 8 s (bands at 15 k-points) to 13 s (bands at 266 k-points) on 4 vCPUs (AMD EPYC), summing to 29 s.", "r²SCAN single point with band energies (4 atoms, 500 k-points, bands at 837 k-points): 11 s on 16 vCPUs (AMD EPYC).", "Together these used 20 vCPU-minutes."]}}